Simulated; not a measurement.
{"formula": "Cr2TeO6", "space_group": "P4_2/mnm", "property": "surface energy and band edges", "of": {"face": "(1 0 0)", "termination": "3 O, with Cr2Te at 0.89 Å beneath it as cut"}, "method": {"name": "r²SCAN+U (U = 1 eV on Cr) on a slab, with HSE06 for the band edges that are marked so", "program": "dft", "known_error": "Magnets with a gap are untested, and on ten faces of other crystals ionisation energies were on average 0.8 eV too low in r²SCAN and 0.4 eV off in HSE06, and up to 1.7 and 1.1 too low. No slab in those tests had a U."}, "notes": ["The slab was started in the crystal's magnetic order, and no other was tried at the face.", "The band edges are the crystal's own, and leave out the face's states in the gap.", "The moments are sizes, for each element's outermost atoms, however deep those lie. Each is within a sphere whose radius is about 0.4 of its atom's shortest bond, so a change in that bond at the face changes the value by that alone.", "The cut breaks 9.7 Cr–O (1.98 Å) and 4.9 Te–O (1.94 Å) bonds per nm², for the two new faces together.", "With a U, the d or f electrons at a face may have several states, and no other was sought.", "The slab is bare and stoichiometric. A learned potential (PET-OMat) chose its cut and starting positions, from which r²SCAN+U relaxed it, with its middle held. A reconstruction may have been missed.", "The values leave out spin–orbit coupling.", "The remaining notes are on the crystal's structure and ground state.", "In our tests on oxides, the gap in r²SCAN with a U missed measured ones by 0.5 eV on average, and was about as often too wide as too narrow.", "r²SCAN+U can choose the wrong magnetic order, or give one to a crystal that really has none."], "structure": {"cell": {"a": 4.561, "c": 9.029}, "sites": [["Cr", "4e", 0, 0, 0.335], ["Te", "2a", 0, 0, 0], ["O", "4f", 0.3002, 0.3002, 0], ["O", "8j", 0.3075, 0.3075, 0.3367]], "relaxed_in": "r²SCAN+U (U = 1 eV on Cr)", "starting_structure": "a measured one from the Crystallography Open Database", "slab": {"atoms": 90, "thickness_A": 22.8, "surface_cell": {"a": 4.56, "b": 9.03, "gamma": 90.0}}}, "values": {"surface_energy_J_per_m2": 1.69, "ionisation_energy_eV": 7.69, "electron_affinity_eV": 5.54, "ionisation_energy_hse06_eV": 8.73, "electron_affinity_hse06_eV": 5.23, "gap_at_face_eV": 1.47, "filled_surface_states_above_valence_top_eV": 0.68, "tensile_surface_stress_averaged_over_directions_N_per_m": 1.2, "outer_atoms_move_out_from_slab_middle_A": {"O": 0.06}, "moment_within_spheres_of_topmost_atoms_μB": {"Cr": 2.21}, "their_moment_within_spheres_in_the_crystal_μB": {"Cr": 2.4}}, "ground_state": {"method": "r²SCAN+U", "program": "dft", "energy_above_hull_meV_per_atom": 0, "magnetic_order": "antiferromagnetic"}, "run_times": {"this_property": ["The learned potential PET-OMat, first guess at the structure, which DFT may not use (18 atoms): 8 s on 4 vCPUs (AMD EPYC).", "The learned potential PET-OMat, screening and relaxations of candidate slabs, 4 runs: from 67 s (at most 96 atoms, 1 face) to 4.5 min (at most 96 atoms, 10 faces) on 16 vCPUs, summing to 9.2 min.", "r²SCAN+U relaxation in a fixed cell (72 atoms, 6 k-points, spin-polarised, cell with vacuum, 7 steps): 65 s on 16 vCPUs (AMD EPYC).", "r²SCAN+U relaxation in a fixed cell (54 atoms, 8 k-points, spin-polarised, cell with vacuum, 6 steps): 6.1 min on 4 vCPUs (Intel Xeon Platinum 8488C).", "r²SCAN+U single point (72 atoms, 20 k-points, spin-polarised, cell with vacuum): 84 s on 16 vCPUs (AMD EPYC).", "r²SCAN+U single point, 3 runs (spin-polarised): from 26 s (18 atoms, 90 k-points) to 1.8 min (18 atoms, 220 k-points) on 4 vCPUs (Intel Xeon), summing to 3.4 min.", "r²SCAN+U single point (54 atoms, 15 k-points, spin-polarised, cell with vacuum): 5 s on one H100 GPU.", "r²SCAN+U relaxation in a fixed cell, 6 runs (spin-polarised, cell with vacuum): from 27 s (54 atoms, 16 k-points, 4 steps) to 4.5 min (108 atoms, 12 k-points, 7 steps) on 16 vCPUs, summing to 15 min.", "r²SCAN+U single point, 9 runs (spin-polarised, cell with vacuum): from 19 s (54 atoms, 6 k-points) to 3.3 min (108 atoms, 15 k-points) on 16 vCPUs, summing to 13 min.", "r²SCAN+U single point, 2 runs (spin-polarised): 22 s (18 atoms, 75 k-points) and 40 s (36 atoms, 9 k-points, cell with vacuum) on 4 vCPUs (Intel Xeon).", "r²SCAN+U single point with band energies, 4 runs (spin-polarised, cell with vacuum): from 43 s (54 atoms, 25 k-points, bands at 24 k-points) to 13 min (108 atoms, 20 k-points, bands at 14 k-points) on 16 vCPUs, summing to 23 min.", "r²SCAN+U single point with band energies (18 atoms, 75 k-points, bands at 1 k-point, spin-polarised): 28 s on 4 vCPUs (Intel Xeon).", "HSE06 single point with band energies (18 atoms, 75 k-points, bands at 3 k-points, spin-polarised): 35 s on 16 vCPUs (AMD EPYC).", "HSE06 single point, 4 runs (spin-polarised, cell with vacuum): from 1.8 min (36 atoms, 9 k-points) to 11 min (72 atoms, 6 k-points) on 16 vCPUs (Intel Xeon), summing to 27 min.", "Together these used 25 vCPU-hours and 5 s of an H100.", "These runs were for 4 cuts of its faces together."]}}